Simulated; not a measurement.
{"conductor": "Ta2Si (CuAl2 type)", "space_group": "I4/mcm (140)", "shape": "a free-standing wire along [100]", "atoms_in_the_bare_cut's_repeat": "Ta4Si2", "nominal_diameter_nm_at_r²SCAN's_lattice": 0.45, "series": ["The wires of Ta2Si (CuAl2 type) along [100]"], "about": "The ballistic conductance counts the channels that are open along the current, with the atoms at rest. It's the most that this perfect periodic structure could pass, with ideal contacts, and isn't a resistivity: a real line conducts far less once it's longer than a mean free path, and roughness can scatter its surface's states most.", "method": "Plane-wave PAW DFT in VASP, in r²SCAN, PBEsol, RPBE and PBEsol+SOC, at 450 eV, with the datasets Si and Ta_pv, about 11 Å of vacuum and no dipole correction. The structure is r²SCAN's, and in PBEsol and RPBE it's scaled evenly to that method's own bulk volume, without being relaxed again. PBEsol+SOC adds spin–orbit coupling to PBEsol's converged potential, without further self-consistency. The self-consistent run, which gives the work function, has a Gaussian smearing of 0.06 eV, and k-points that span 60 Å or more. In its fixed potential we took the bands and their slopes at 47 k-points in r²SCAN, on a mesh that is 5 times as fine near the Fermi level. Our own script then continued each level linearly across its cell of that mesh, found the chemical potential at 300 K, and averaged the number of open channels over the electrons' energies. The bulk's values are calculated likewise, along the same direction. The nominal diameter and cross-section are those of a cylinder that holds the conductor's atoms at the bulk's mean volume for an atom. The excess energy is at 0 K, over as much of the bulk crystal as its atoms make. 1 fΩ m² is 10⁻¹⁵ Ω m², and one quantum is 77.5 µS.", "structure_found_by": "Of the round cuts of about this diameter through the crystal, we took the one that breaks the fewest bonds for its girth and keeps near the formula, by a count of bonds and not by DFT. It keeps r²SCAN's bulk lattice along its axis, in the shortest repeat. PBEsol relaxed all its atoms, both as cut and from a shaken start with no symmetry. The shaken one ended no lower, to within 4 meV, so r²SCAN then relaxed the other. Longer repeats and other packings weren't searched, so it needn't be the lowest form, and a real wire might reconstruct or break up. r²SCAN's relaxation has 0.1 eV of smearing, and k-points that span 80 Å or more. With those it also tried a start with parallel moments and one with mixed signs. No moment of 0.1 μB stayed that lowers the cell by 3 meV, so the final runs start with no spin. r²SCAN was also searched again with its final run's settings, from parallel and mixed moments, and the lowest settled state is taken if it's over 3 meV lower, in that method alone and with no further relaxation.", "tests": "Our sums gave free electrons' exact conductance within 1% in one, two and three dimensions, but they can miscount at a node or a small gap, usually upwards, unless the mesh there is very fine. Several metals' bulk conductances are within about 1% of those that a second code, our DFT code, gave by another method, and CoSi's and CuAl2's within 3%. A finer mesh moved most tested bulks' by at most about 1%. In six wires, of Cu, Ru, Mo, NiAl, CoSi and NbAs, a cutoff of 600 eV, 5 Å more vacuum or denser k-points in the self-consistent run moved r²SCAN's conductance by at most 1.3%, its excess energy by 0.2% and its work function by 0.09 eV (2%). Two other settings matter more. ", "lab_check": "The conductance hasn't been checked against measurements. The work functions missed our check, on 24 clean faces of ten elements, in films of 1.5 nm or more, against Derry, Kern and Worth's recommended values (as arXiv:1902.07811 quotes them). On average r²SCAN's were 0.28 eV (5.9%) off, PBEsol's 0.20 eV (4.2%) and RPBE's 0.41 eV (8.7%), mostly too low, where our mark was 5%. Their changes between faces were 38 to 43% off, against a mark of 35%, though about 89% had the right sign.", "results": {"r²SCAN": {"ballistic_conductance_along": {"[100]": {"in_quanta_of_2e2_over_h": 2.83, "per_area_of_the_cross_section_per_fOhm_m2": 1.41, "the_bulk's_per_fOhm_m2": 0.412, "over_the_bulk's": 3.42, "quanta_with_the_chemical_potential_shifted_by_eV": {"-0.2": 2.0, "-0.1": 2.04, "+0.1": 2.18, "+0.2": 2.92}, "conductivity_over_the_bulk's_if_all_states_had_one_lifetime": 4.63}}, "density_of_states_at_the_chemical_potential_per_eV_and_atom_of_the_conductor": 1.09, "the_bulk's_density_of_states": 0.48, "work_function_eV": 3.8, "excess_energy_eV_per_atom": 2.55, "excess_energy_per_nominal_surface_J_m2": 2.84}, "PBEsol": {"lengths_scaled_by": 0.9956, "ballistic_conductance_along": {"[100]": {"in_quanta_of_2e2_over_h": 2.14, "per_area_of_the_cross_section_per_fOhm_m2": 1.07, "the_bulk's_per_fOhm_m2": 0.395, "over_the_bulk's": 2.71, "quanta_with_the_chemical_potential_shifted_by_eV": {"-0.2": 1.99, "-0.1": 2.0, "+0.1": 1.87, "+0.2": 2.18}, "conductivity_over_the_bulk's_if_all_states_had_one_lifetime": 3.01}}, "density_of_states_at_the_chemical_potential_per_eV_and_atom_of_the_conductor": 1.03, "the_bulk's_density_of_states": 0.499, "work_function_eV": 3.93, "excess_energy_eV_per_atom": 2.612, "excess_energy_per_nominal_surface_J_m2": 2.93}, "RPBE": {"lengths_scaled_by": 1.009, "ballistic_conductance_along": {"[100]": {"in_quanta_of_2e2_over_h": 2.49, "per_area_of_the_cross_section_per_fOhm_m2": 1.21, "the_bulk's_per_fOhm_m2": 0.401, "over_the_bulk's": 3.03, "quanta_with_the_chemical_potential_shifted_by_eV": {"-0.2": 2.0, "-0.1": 2.02, "+0.1": 2.11, "+0.2": 3.34}, "conductivity_over_the_bulk's_if_all_states_had_one_lifetime": 3.75}}, "density_of_states_at_the_chemical_potential_per_eV_and_atom_of_the_conductor": 1.11, "the_bulk's_density_of_states": 0.529, "work_function_eV": 3.74, "excess_energy_eV_per_atom": 2.233, "excess_energy_per_nominal_surface_J_m2": 2.44}, "PBEsol+SOC": {"lengths_scaled_by": 0.9956, "ballistic_conductance_along": {"[100]": {"in_quanta_of_2e2_over_h": 2.11, "per_area_of_the_cross_section_per_fOhm_m2": 1.06, "the_bulk's_per_fOhm_m2": 0.257, "over_the_bulk's": 4.12, "quanta_with_the_chemical_potential_shifted_by_eV": {"-0.2": 2.0, "-0.1": 2.0, "+0.1": 1.89, "+0.2": 2.25}, "conductivity_over_the_bulk's_if_all_states_had_one_lifetime": 4.57}}, "density_of_states_at_the_chemical_potential_per_eV_and_atom_of_the_conductor": 1.04, "the_bulk's_density_of_states": 0.335}}, "agreement_on_the_conductance_per_area": {"[100]": {"range_across_methods_as_percent_of_their_mean": 29, "it_is": "above the bulk's in every method"}}, "inside_the_wire": {"about": "In r²SCAN. The shares of the conductance along [100] weigh each state by its projections on the atoms' spheres, which favour d orbitals.", "a_bond_joins_atoms_of_the_ideal_cut_within_A": 3.16, "percent_of_the_bulk's_bonds_lost": 58, "mean_change_in_a_bond's_length_percent": -4.6, "widest_distance_across_between_nuclei_A": 3.4, "percent_of_atoms_that_lost_a_bond": 100, "percent_of_the_conductance_on_those": 100}, "structure_in_r²SCAN": {"repeat_A": [[6.17, 0.0, 0.0]], "currents'_directions": {"[100]": [1.0, 0.0, 0.0]}, "atoms_A": [["Ta", 4.056, 3.357, 5.042], ["Si", 0.0, 4.831, 5.035], ["Ta", 0.971, 2.515, 5.732], ["Ta", 2.114, 4.535, 6.479], ["Ta", 5.199, 3.693, 7.169], ["Si", 3.085, 2.219, 7.176]]}, "run_times": ["r²SCAN relaxation of a bulk crystal, in VASP, 2 runs (6 atoms): 117 to 229 s each on 16 vCPUs (AMD EPYC, Intel Xeon).", "r²SCAN bands of a bulk crystal, in VASP (6 atoms): 368 s on 32 vCPUs (Intel Xeon).", "PBEsol relaxation of a bulk crystal, in VASP, 2 runs (6 atoms): 30 to 175 s each on 16 vCPUs (Intel Xeon).", "PBEsol bands of a bulk crystal, in VASP (6 atoms): 208 s on 32 vCPUs (Intel Xeon).", "RPBE relaxation of a bulk crystal, in VASP, 2 runs (6 atoms): 35 to 297 s each on 16 vCPUs (AMD EPYC, Intel Xeon).", "RPBE bands of a bulk crystal, in VASP (6 atoms): 155 s on 32 vCPUs (AMD EPYC).", "PBEsol bands with spin–orbit coupling of a bulk crystal, in VASP (6 atoms): 788 s on 32 vCPUs (Intel Xeon).", "PBEsol relaxation of a wire, in VASP, 2 runs (6 atoms): 142 to 153 s each on 16 vCPUs (AMD EPYC, Intel Xeon).", "r²SCAN relaxation of a wire, in VASP (6 atoms): 120 s on 16 vCPUs (AMD EPYC).", "r²SCAN single point of a wire, in VASP, 4 runs (6 atoms): 127 to 1,169 s each on 16 vCPUs (AMD EPYC, Intel Xeon).", "r²SCAN bands of a wire, in VASP (6 atoms): 539 s on 16 vCPUs (Intel Xeon).", "r²SCAN single point of a bulk crystal, in VASP (6 atoms): 291 s on 16 vCPUs (AMD EPYC).", "PBEsol bands of a wire, in VASP (6 atoms): 177 s on 16 vCPUs (Intel Xeon).", "PBEsol single point of a bulk crystal, in VASP (6 atoms): 136 s on 16 vCPUs (AMD EPYC).", "RPBE bands of a wire, in VASP (6 atoms): 230 s on 16 vCPUs (Intel Xeon).", "RPBE single point of a bulk crystal, in VASP (6 atoms): 91 s on 16 vCPUs (Intel Xeon).", "PBEsol bands with spin–orbit coupling of a wire, in VASP (6 atoms): 671 s on 16 vCPUs (Intel Xeon)."]}